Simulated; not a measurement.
{"series": "A free film of a compound in the phase monoclinic (P2₁/c) with (001) faces, 6 layers of cations thick, at its crystal's own lattice, with 3 × (H2O taken up) on each face of the cell", "what_changes": "the compound", "about": "These values are gathered from the members' own records, and the series may have further members that aren't given here. A pair of members is compared in the methods that have both. The methods disagree on it if two put it in opposite orders, each by more than any stated margin, and it's otherwise too close to tell if one is within that margin. Signs are counted likewise. A percentage is null where the mean size is within the margin. Agreement between methods doesn't show that they're right.", "quantities": [{"quantity": "the mean surface energy of its two faces, against free H2O at 0 K, in J/m²", "methods_and_checks": ["Single points, in VASP unless another code is named, on r²SCAN+rVV10 structures that the learned potential PET-MAD searched, at 0 K with static nuclei. One-shot HSE06 is HSE06's energy and levels on r²SCAN+rVV10's orbitals, without self-consistency. r²SCAN+rVV10's adsorption energies of water, with no vibrations, against 10 heats measured on oxides' powders: 39% off on average (our mark is 25%), and 10 are too large in size; the changes between them are 59% off (mark 50%), and 26 of 33 go the right way. This missed our marks. r²SCAN+rVV10's adsorption energies of water and ammonia, with no vibrations, against 6 from thermal desorption off single faces of TiO2 and MgO: 24% off on average (our mark is 25%), and 5 are too large in size; the changes between them are 40% off (mark 50%), and 6 of 6 go the right way. This met our marks. r²SCAN+rVV10's surface energies with water, against 7 measured on powders: 62% off on average (our mark is 25%), and 0 are too large in size; the changes between them are 92% off (mark 50%), and 13 of 17 go the right way. This missed our marks. A search with twice the effort, from another seed, found a lower form, by over 0.02 J/m², in 3 of 34 films with an ending or moved ions that keep their phase. The largest gain was 0.09 J/m², or 8% of their mean surface energy. The records give the forms so found, but a film with no such start may have missed as much."], "members": [{"member": "HfO2", "note": "Some of its molecules are on no cation, and its levels depend on how those are turned, so they aren't compared.", "r²SCAN+rVV10": -0.5, "r²SCAN": -0.483, "PBEsol": -0.591, "LDA": -1.062, "one-shot HSE06": -0.288, "HSE06": -0.297}, {"member": "ZrO2", "r²SCAN+rVV10": -0.535, "r²SCAN": -0.447, "PBEsol": -0.511, "LDA": -1.101, "one-shot HSE06": -0.181, "HSE06": -0.189}, {"member": "Hf0.5Zr0.5O2", "note": "Some of its molecules are on no cation, and its levels depend on how those are turned, so they aren't compared.", "r²SCAN+rVV10": -0.529, "r²SCAN": -0.476, "PBEsol": -0.556, "LDA": -1.088, "one-shot HSE06": -0.243, "HSE06": -0.252}], "agreement": {"margin": 0.02, "all methods": {"on_each_member's_sign": {"agree": 3, "disagree": 0}, "on_each_pair's_order": {"agree": 0, "disagree": 2, "too_close_to_tell": 1}}, "r²SCAN against r²SCAN+rVV10": {"on_each_member's_sign": {"agree": 3, "disagree": 0}, "on_each_pair's_order": {"agree": 0, "disagree": 1, "too_close_to_tell": 2}, "mean_difference": 0.0527, "mean_absolute_difference_as_percent_of_the_mean_size": 10.1, "mean_absolute_difference_in_changes_between_members_as_percent_of_their_mean_size": 202.9}, "PBEsol against r²SCAN+rVV10": {"on_each_member's_sign": {"agree": 3, "disagree": 0}, "on_each_pair's_order": {"agree": 0, "disagree": 2, "too_close_to_tell": 1}, "mean_difference": -0.0313, "mean_absolute_difference_as_percent_of_the_mean_size": 9.1, "mean_absolute_difference_in_changes_between_members_as_percent_of_their_mean_size": 328.6}, "LDA against r²SCAN+rVV10": {"on_each_member's_sign": {"agree": 3, "disagree": 0}, "on_each_pair's_order": {"agree": 2, "disagree": 0, "too_close_to_tell": 1}, "mean_difference": -0.562, "mean_absolute_difference_as_percent_of_the_mean_size": 107.9, "mean_absolute_difference_in_changes_between_members_as_percent_of_their_mean_size": 20.0}, "one-shot HSE06 against r²SCAN+rVV10": {"on_each_member's_sign": {"agree": 3, "disagree": 0}, "on_each_pair's_order": {"agree": 0, "disagree": 2, "too_close_to_tell": 1}, "mean_difference": 0.284, "mean_absolute_difference_as_percent_of_the_mean_size": 54.5, "mean_absolute_difference_in_changes_between_members_as_percent_of_their_mean_size": 405.7}, "HSE06 against r²SCAN+rVV10": {"on_each_member's_sign": {"agree": 3, "disagree": 0}, "on_each_pair's_order": {"agree": 0, "disagree": 2, "too_close_to_tell": 1}, "mean_difference": 0.275, "mean_absolute_difference_as_percent_of_the_mean_size": 52.8, "mean_absolute_difference_in_changes_between_members_as_percent_of_their_mean_size": 408.6}}}, {"quantity": "the film's energy over the compound's usual crystal, against free H2O at 0 K, in meV per cation", "methods_and_checks": ["Single points, in VASP unless another code is named, on r²SCAN+rVV10 structures that the learned potential PET-MAD searched, at 0 K with static nuclei. One-shot HSE06 is HSE06's energy and levels on r²SCAN+rVV10's orbitals, without self-consistency. r²SCAN+rVV10's adsorption energies of water, with no vibrations, against 10 heats measured on oxides' powders: 39% off on average (our mark is 25%), and 10 are too large in size; the changes between them are 59% off (mark 50%), and 26 of 33 go the right way. This missed our marks. r²SCAN+rVV10's adsorption energies of water and ammonia, with no vibrations, against 6 from thermal desorption off single faces of TiO2 and MgO: 24% off on average (our mark is 25%), and 5 are too large in size; the changes between them are 40% off (mark 50%), and 6 of 6 go the right way. This met our marks. r²SCAN+rVV10's surface energies with water, against 7 measured on powders: 62% off on average (our mark is 25%), and 0 are too large in size; the changes between them are 92% off (mark 50%), and 13 of 17 go the right way. This missed our marks. A search with twice the effort, from another seed, found a lower form, by over 0.02 J/m², in 3 of 34 films with an ending or moved ions that keep their phase. The largest gain was 0.09 J/m², or 8% of their mean surface energy. The records give the forms so found, but a film with no such start may have missed as much."], "members": [{"member": "HfO2", "note": "Some of its molecules are on no cation, and its levels depend on how those are turned, so they aren't compared.", "r²SCAN+rVV10": -137.2, "r²SCAN": -132.4, "PBEsol": -162.0, "LDA": -291.3, "one-shot HSE06": -79.0, "HSE06": -81.4}, {"member": "ZrO2", "r²SCAN+rVV10": -149.5, "r²SCAN": -124.7, "PBEsol": -142.8, "LDA": -307.5, "one-shot HSE06": -50.6, "HSE06": -52.7}, {"member": "Hf0.5Zr0.5O2", "note": "Some of its molecules are on no cation, and its levels depend on how those are turned, so they aren't compared.", "r²SCAN+rVV10": -146.1, "r²SCAN": -131.4, "PBEsol": -153.9, "LDA": -300.8, "one-shot HSE06": -67.3, "HSE06": -69.5}], "agreement": {"margin": 3.0, "all methods": {"on_each_member's_sign": {"agree": 3, "disagree": 0}, "on_each_pair's_order": {"agree": 0, "disagree": 3}}, "r²SCAN against r²SCAN+rVV10": {"on_each_member's_sign": {"agree": 3, "disagree": 0}, "on_each_pair's_order": {"agree": 0, "disagree": 2, "too_close_to_tell": 1}, "mean_difference": 14.8, "mean_absolute_difference_as_percent_of_the_mean_size": 10.2, "mean_absolute_difference_in_changes_between_members_as_percent_of_their_mean_size": 162.6}, "PBEsol against r²SCAN+rVV10": {"on_each_member's_sign": {"agree": 3, "disagree": 0}, "on_each_pair's_order": {"agree": 0, "disagree": 3}, "mean_difference": -8.63, "mean_absolute_difference_as_percent_of_the_mean_size": 9.1, "mean_absolute_difference_in_changes_between_members_as_percent_of_their_mean_size": 256.1}, "LDA against r²SCAN+rVV10": {"on_each_member's_sign": {"agree": 3, "disagree": 0}, "on_each_pair's_order": {"agree": 3, "disagree": 0}, "mean_difference": -156.0, "mean_absolute_difference_as_percent_of_the_mean_size": 107.9, "mean_absolute_difference_in_changes_between_members_as_percent_of_their_mean_size": 31.7}, "one-shot HSE06 against r²SCAN+rVV10": {"on_each_member's_sign": {"agree": 3, "disagree": 0}, "on_each_pair's_order": {"agree": 0, "disagree": 3}, "mean_difference": 78.6, "mean_absolute_difference_as_percent_of_the_mean_size": 54.5, "mean_absolute_difference_in_changes_between_members_as_percent_of_their_mean_size": 330.9}, "HSE06 against r²SCAN+rVV10": {"on_each_member's_sign": {"agree": 3, "disagree": 0}, "on_each_pair's_order": {"agree": 0, "disagree": 3}, "mean_difference": 76.4, "mean_absolute_difference_as_percent_of_the_mean_size": 53.0, "mean_absolute_difference_in_changes_between_members_as_percent_of_their_mean_size": 333.3}}}, {"quantity": "the energy of the change from the bare film, against free H2O at 0 K, in eV for each (H2O taken up)", "methods_and_checks": ["Single points, in VASP unless another code is named, on r²SCAN+rVV10 structures that the learned potential PET-MAD searched, at 0 K with static nuclei. One-shot HSE06 is HSE06's energy and levels on r²SCAN+rVV10's orbitals, without self-consistency. r²SCAN+rVV10's adsorption energies of water, with no vibrations, against 10 heats measured on oxides' powders: 39% off on average (our mark is 25%), and 10 are too large in size; the changes between them are 59% off (mark 50%), and 26 of 33 go the right way. This missed our marks. r²SCAN+rVV10's adsorption energies of water and ammonia, with no vibrations, against 6 from thermal desorption off single faces of TiO2 and MgO: 24% off on average (our mark is 25%), and 5 are too large in size; the changes between them are 40% off (mark 50%), and 6 of 6 go the right way. This met our marks. r²SCAN+rVV10's surface energies with water, against 7 measured on powders: 62% off on average (our mark is 25%), and 0 are too large in size; the changes between them are 92% off (mark 50%), and 13 of 17 go the right way. This missed our marks. A search with twice the effort, from another seed, found a lower form, by over 0.02 J/m², in 3 of 34 films with an ending or moved ions that keep their phase. The largest gain was 0.09 J/m², or 8% of their mean surface energy. The records give the forms so found, but a film with no such start may have missed as much."], "members": [{"member": "HfO2", "note": "Some of its molecules are on no cation, and its levels depend on how those are turned, so they aren't compared.", "r²SCAN+rVV10": -1.39, "r²SCAN": -1.234, "PBEsol": -1.256, "LDA": -1.673, "one-shot HSE06": -1.045, "HSE06": -1.047}, {"member": "ZrO2", "r²SCAN+rVV10": -1.319, "r²SCAN": -1.132, "PBEsol": -1.15, "LDA": -1.642, "one-shot HSE06": -0.926, "HSE06": -0.93}, {"member": "Hf0.5Zr0.5O2", "note": "Some of its molecules are on no cation, and its levels depend on how those are turned, so they aren't compared.", "r²SCAN+rVV10": -1.358, "r²SCAN": -1.188, "PBEsol": -1.204, "LDA": -1.657, "one-shot HSE06": -0.989, "HSE06": -0.992}], "agreement": {"margin": 0.03, "all methods": {"on_each_member's_sign": {"agree": 3, "disagree": 0}, "on_each_pair's_order": {"agree": 1, "disagree": 0, "too_close_to_tell": 2}}, "r²SCAN against r²SCAN+rVV10": {"on_each_member's_sign": {"agree": 3, "disagree": 0}, "on_each_pair's_order": {"agree": 3, "disagree": 0}, "mean_difference": 0.171, "mean_absolute_difference_as_percent_of_the_mean_size": 12.6, "mean_absolute_difference_in_changes_between_members_as_percent_of_their_mean_size": 43.7}, "PBEsol against r²SCAN+rVV10": {"on_each_member's_sign": {"agree": 3, "disagree": 0}, "on_each_pair's_order": {"agree": 3, "disagree": 0}, "mean_difference": 0.152, "mean_absolute_difference_as_percent_of_the_mean_size": 11.2, "mean_absolute_difference_in_changes_between_members_as_percent_of_their_mean_size": 49.3}, "LDA against r²SCAN+rVV10": {"on_each_member's_sign": {"agree": 3, "disagree": 0}, "on_each_pair's_order": {"agree": 1, "disagree": 0, "too_close_to_tell": 2}, "mean_difference": -0.302, "mean_absolute_difference_as_percent_of_the_mean_size": 22.3, "mean_absolute_difference_in_changes_between_members_as_percent_of_their_mean_size": 56.3}, "one-shot HSE06 against r²SCAN+rVV10": {"on_each_member's_sign": {"agree": 3, "disagree": 0}, "on_each_pair's_order": {"agree": 3, "disagree": 0}, "mean_difference": 0.369, "mean_absolute_difference_as_percent_of_the_mean_size": 27.2, "mean_absolute_difference_in_changes_between_members_as_percent_of_their_mean_size": 67.6}, "HSE06 against r²SCAN+rVV10": {"on_each_member's_sign": {"agree": 3, "disagree": 0}, "on_each_pair's_order": {"agree": 3, "disagree": 0}, "mean_difference": 0.366, "mean_absolute_difference_as_percent_of_the_mean_size": 27.0, "mean_absolute_difference_in_changes_between_members_as_percent_of_their_mean_size": 64.8}}}, {"quantity": "the mean surface stress, in N/m", "methods_and_checks": ["Single points, in VASP unless another code is named, on r²SCAN+rVV10 structures that the learned potential PET-MAD searched, at 0 K with static nuclei. One-shot HSE06 is HSE06's energy and levels on r²SCAN+rVV10's orbitals, without self-consistency. It hasn't been checked against measurements. A search with twice the effort, from another seed, found a lower form, by over 0.02 J/m², in 3 of 34 films with an ending or moved ions that keep their phase. The largest gain was 0.09 J/m², or 8% of their mean surface energy. The records give the forms so found, but a film with no such start may have missed as much."], "members": [{"member": "HfO2", "note": "Some of its molecules are on no cation, and its levels depend on how those are turned, so they aren't compared.", "r²SCAN+rVV10": -0.09}, {"member": "ZrO2", "r²SCAN+rVV10": -3.02}, {"member": "Hf0.5Zr0.5O2", "note": "Some of its molecules are on no cation, and its levels depend on how those are turned, so they aren't compared.", "r²SCAN+rVV10": -1.66}]}]}